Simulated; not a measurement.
{"formula": "KCuNiF6", "space_group": "Imma", "property": "magnetic ground state among collinear orders", "method": {"name": "r²SCAN+U (U = 3 eV on Cu and 2.4 eV on Ni)", "program": "dft", "known_error": "On oxides and halides with a U in our tests, it told rightly whether a magnet has a net moment or is an antiferromagnet in 158 of 184, missed measured ordered moments by 0.3 μB on average, and gave an order to 10 of 11 that really have none. Its competing phases and elements may have used any of our builds. Put on one zero, their energies agreed within 0.13 meV per atom in nine of ten, but about one magnetic run in fifty ended in another state."}, "notes": ["The moments are spins alone, and a site's is that within a sphere whose radius is about 0.4 of its atom's shortest bond.", "A label such as F1 counts that element's sites, in the structure's order.", "In our tests on five chlorides and bromides, the gap in r²SCAN with a U was up to 1.5 eV too narrow. We have tested no fluoride, whose gap may be several eV too narrow.", "Where Cu is beyond divalent, the gap and the moments can be false: r²SCAN with a U gave both to LaCuO₃, whose films are paramagnetic metals (Wang et al., arXiv:2504.07369, 2025)."], "caution": "Some of these results are doubtful; see the notes after them.", "values": {"magnetic_order": "ferrimagnetic", "kind_of_order_is_decided_in_this_method": true, "net_moment_μB_per_formula_unit": 0.0, "site_moments_μB": {"Cu": 1.18, "Ni": -1.64, "F1": -0.03, "F2": 0.19, "F3": 0.09}, "list_of_orders": [{"order": "the ground state's order (spins opposed in none of the Ni–Ni pairs at 3.50 Å, all of the Cu–Ni pairs at 3.55 Å, none of the Cu–Cu pairs at 3.61 Å and none at 6.12 Å)", "energy_meV_per_magnetic_atom": -63}, {"order": "spins opposed in half of the Ni–Ni pairs at 3.50 Å, 3/4 of the Cu–Ni pairs at 3.55 Å, half of the Cu–Cu pairs at 3.61 Å and half at 6.12 Å", "energy_meV_per_magnetic_atom": -51}, {"order": "spins opposed in none of the Ni–Ni pairs at 3.50 Å, half of the Cu–Ni pairs at 3.55 Å, all of the Cu–Cu pairs at 3.61 Å and none at 6.12 Å", "energy_meV_per_magnetic_atom": -49}, {"order": "spins opposed in all of the Ni–Ni pairs at 3.50 Å, half of the Cu–Ni pairs at 3.55 Å, all of the Cu–Cu pairs at 3.61 Å and all at 6.12 Å", "energy_meV_per_magnetic_atom": -46}, {"order": "parallel spins", "energy_meV_per_magnetic_atom": 0}]}, "structure": {"cell": {"a": 7.074, "b": 7.103, "c": 10.139}, "sites": [["K", "4e", 0, 0.25, 0.6063], ["Cu", "4a", 0, 0, 0], ["Ni", "4c", 0.25, 0.25, 0.25], ["F", "4e", 0, 0.25, 0.3306], ["F", "4e", 0, 0.25, 0.9323], ["F", "16j", 0.1933, 0.0474, 0.1235]], "relaxed_in": "r²SCAN+U (U = 3 eV on Cu and 2.4 eV on Ni)", "starting_structure": "a calculated one from the Alexandria database"}, "ground_state": {"method": "r²SCAN+U", "program": "dft", "energy_above_hull_meV_per_atom": 20}, "notes_on_the_results": {"notes": ["By their coarse meshes of k-points, the list's energies can be several meV off.", "Spins are parallel out to 3.54 Å, and opposed in all of the Cu–Ni pairs at 3.56 Å.", "This is the lowest state found from 12 collinear starts. The list's distances and energies, per Cu or Ni atom, are from rougher runs with fewer k-points, on the structure relaxed from parallel spins. With the two compared states relaxed and with the full k-points, this state lies 72 meV per Cu or Ni atom below parallel spins. The list leaves out further states, from −45 up.", "The electrons with a U may settle in several states, and this is the lowest that a search found in this cell."]}}